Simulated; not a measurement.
{"formula": "Ca2PtCu3Al4", "space_group": "P-4m2", "property": "plasma frequency and Fermi velocity", "method": {"name": "r²SCAN", "program": "The DFT code and BoltzTraP2 26.3.1", "known_error": "In our tests on 28 metals, its plasma frequencies missed the measured ones by 13% in the median and were mostly too high, most of all in the magnets Fe and FeSn, at 1.7 and 2.6 times the measured."}, "notes": ["BoltzTraP2 interpolated the bands from 720 irreducible k-points. The sums over the Fermi surface are at 300 K, without spin–orbit coupling. The plasma frequency is Drude's, unscreened. All electrons are taken to have one mean free path λ, which isn't calculated. Correlations that make electrons heavier are left out."], "values": {"plasma_frequency_eV": 5.33, "rms_fermi_velocity_1e5_m_per_s": 6.6, "resistivity_times_mean_free_path_1e-16_ohm_m2": 12.0, "lowest_plasma_frequency_eV": 3.7, "highest_plasma_frequency_eV": 5.98, "resistivity_times_mean_free_path_along_best_axis_1e-16_ohm_m2": 9.52, "resistivity_times_mean_free_path_along_worst_axis_1e-16_ohm_m2": 25.0}, "structure": {"cell": {"a": 4.156, "c": 10.404}, "sites": [["Ca", "2g", 0, 0.5, 0.251], ["Pt", "1a", 0, 0, 0], ["Cu", "1b", 0.5, 0.5, 0], ["Cu", "2g", 0, 0.5, 0.6343], ["Al", "1c", 0.5, 0.5, 0.5], ["Al", "1d", 0, 0, 0.5], ["Al", "2g", 0, 0.5, 0.872]], "relaxed_in": "r²SCAN", "starting_structure": "a calculated one from the Alexandria database"}, "ground_state": {"method": "r²SCAN", "program": "dft", "energy_above_hull_meV_per_atom": 87, "magnetic_order": "none"}, "notes_on_the_results": {"notes": ["The plasma frequency is 5.98 eV in the ab plane and 3.70 along c, with a root mean square of 5.33. On their own k-mesh, these sums have 0.45 states per eV and atom at the Fermi level.", "The resistivity times λ is 9.52 × 10⁻¹⁶ Ω m² in the ab plane and 25.0 along c, with a harmonic mean of 12.0."]}, "run_times": {"this_property": ["r²SCAN single point with band energies (10 atoms, 256 k-points, bands at 50 k-points): 37 s on 4 vCPUs (AMD EPYC).", "r²SCAN single point with band energies, 6 runs (10 atoms, 256 k-points): from 15 s (bands at 320 k-points) to 70 s (bands at 720 k-points) on 16 vCPUs, summing to 2.5 min.", "BoltzTraP2, band interpolation and Boltzmann transport, 4 runs (10 atoms): from 6 s (8 bands, 50 irreducible k-points) to 12 s (9 bands, 720 irreducible k-points) on 4 vCPUs (Intel Xeon), summing to 35 s.", "Together these used 46 vCPU-minutes."]}}